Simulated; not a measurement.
{"property": "binding energies and charge levels of a defect pair", "host": "wurtzite GaN", "formula": "GaN", "space_group": "P6_3mc", "defect": "Be on a site of Ga next to Sn on a site of Ga", "symbol": "Be_Ga–Sn_Ga", "method": "The defects' values and the gaps are calculated by DFT, and not measured. The main ones are the hybrid HSE06's, with r²SCAN's beside them where those were obtained. The program is the DFT code, a plane-wave PAW code, at 420 eV, with one mean-value k-point in each supercell. In every functional the cell is held at r²SCAN's lattice, and the host's sites and the distances between them are r²SCAN's. At each charge r²SCAN relaxed many starts in the small cell (sites, bonds made or broken, spins and random moves), and the best of those in the main cell. HSE06 then relaxed the best few at the charges that might be stable, with further starts where a carrier might settle on one atom. Charged cells have Kumagai and Oba's correction (Phys. Rev. B 89, 195205), by our own code, with the static permittivity. Band edges are the perfect crystal's in the same functional, a hybrid's from a coarse mesh plus r²SCAN's change to a fine one, and they aren't shifted to the measured gap. As a check of the size, r²SCAN's lowest structures were relaxed again in the large cell. There is no spin–orbit coupling, dispersion term or vibrational energy. Each run's spin is collinear and fixed. Open shells with no net spin were tried only on dangling bonds in a covalent crystal, or where some moments had turned over by themselves. Holes on separate anions were mostly tried only with parallel spins, so their net spin is undecided.", "known_error": "Against 60 measured levels of pairs, most of them in Si and none a deep one in an oxide, this method's HSE06 missed by 0.09 eV on average and by at most 0.42, so close levels or spins may be in the wrong order, and 14 of the 60 came out metastable or at or beyond a band's edge. Against 18 measured binding energies HSE06 missed by 0.21 eV on average and by at most 0.74, nearly always binding too strongly. Other functionals' values weren't checked against measurements. Levels in wide-gap oxides and nitrides are probably less sure, since they move with the share of exact exchange. The large cell moved about 95% of r²SCAN's levels and bindings by 0.09 eV or less, though it tends to move a layered host's further. Searching 61 defects again, with three times the random moves, found a lower state in HSE06 for 5 of them, by 0.2 to 0.5 eV, and at 7 of 183 stable charges.", "definitions": "The two parts are nearest neighbours of their kinds of site, and an interstitial lies beside its partner or on an atom beside it. A binding energy is the separate parts' energy less the pair's, so it's positive where they attract. At a fixed charge the parts share it in the cheapest way that their counted states allow, which may leave a hole (h⁺) or an electron (e⁻) to the crystal. At a given Fermi level each has its own stable charge, and electrons come and go at that level. A neutral defect is the lowest of its neutral state and its charged ones with their carriers given to the crystal, at the band's edge or self-trapped. Each charge has the lowest sites, shape and spin that were found for it, so a level may join states on unlike sites. Levels are thermodynamic. Stable charges, structures and unlabelled values are HSE06's. A level at or just beyond an edge is of a localised state, and may lie inside the real gap, above all where HSE06's is too narrow. Another functional's values are for the same charges, from its own valence band, and may lie outside its own gap. They're left out where no such state was obtained in it, or its lowest isn't counted. A state isn't counted if a carrier has over 30% of its weight spread on the far half of the atoms, so shallow, hydrogen-like levels are missing, and such a donor or acceptor shows as charged across the gap. Nor is one in which the host breaks down at an extreme charge, by joining its anions with more holes than the parts bring or by further atoms leaving their sites, though most that have a milder charge's shape do count, as do most pairs with v_O at +2. Such states weren't searched in full. A state's energy is its cell's less the perfect cell's, with its electrons exchanged at the valence band's top and no reservoir for its atoms. Its nearest atoms are in Å from its middle. An atom's moment is the spin in its share of the cell, which can be a neighbour's dangling bond's. A small v is a vacancy.", "notes_with_values_in_HSE06_unless_they_name_another_method": [], "band_gap_eV": {"HSE06": 3.2, "r2SCAN": 2.35}, "binding_energies": {"at_fixed_charge": [{"reaction": "Be_Ga(-1) + Sn_Ga(+1) → Be_Ga–Sn_Ga(0)", "binding_eV": {"HSE06": 0.56, "r2SCAN": 0.55, "r2SCAN_in_the_large_cell": 0.53}}], "by_fermi_level_in_HSE06": [{"fermi_level": "the valence band's top", "reaction": "Be_Ga(0) + Sn_Ga(+1) + e⁻ → Be_Ga–Sn_Ga(0)", "binding_eV": {"HSE06": 0.15}}, {"fermi_level": "mid-gap", "reaction": "Be_Ga(-1) + Sn_Ga(+1) → Be_Ga–Sn_Ga(0)", "binding_eV": {"HSE06": 0.56}}, {"fermi_level": "the conduction band's bottom", "reaction": "Be_Ga(-1) + Sn_Ga(+1) → Be_Ga–Sn_Ga(0)", "binding_eV": {"HSE06": 0.56}}], "between_neutral_defects_in_HSE06": {"binding_eV": {"HSE06": 3.35}, "with_their_carriers_in_the_crystal": ["Sn_Ga(+1)"]}, "further_apart_in_r2SCAN": {"charge": 0, "about": "Some pairings beyond nearest neighbours, on the nearest pair's kinds of site, each relaxed once at its spin, with no search. A negative energy means that it's bound more strongly.", "pairings": [{"sites_apart_Å": 4.5, "energy_above_the_nearest_pair_eV": {"r2SCAN": 0.19}}, {"sites_apart_Å": 4.5, "energy_above_the_nearest_pair_eV": {"r2SCAN": 0.2}}]}}, "stable_charges_in_HSE06": [0], "charge_transition_levels": [], "parts_alone": {"Be_Ga": {"stable_charges_in_HSE06": [0, -1], "charge_transition_levels": [{"transition": "(0/-1)", "above_valence_band_eV": {"HSE06": 0.41, "r2SCAN": -0.09}, "below_conduction_band_in_HSE06_eV": 2.79}]}, "Sn_Ga": {"stable_charges_in_HSE06": [1], "charge_transition_levels": []}}, "states": [{"method": "HSE06", "charge": 1, "stable_for_fermi_levels_eV": null, "net_spin_μB": 1, "structure": "One Sn lies on a 4-fold site of Ga, with 4 N at 2.03 to 2.05 Å. One Be lies 0.39 Å from a 4-fold site of Ga, with 3 N at 1.69 to 1.74 Å. Those two atoms are 2.98 Å apart. Its largest moments, in μB, are 0.79 on N.", "energy_eV": {"HSE06": 1447.174}, "of_which_Kumagai_Oba_correction_eV": 0.152}, {"method": "HSE06", "charge": 0, "stable_for_fermi_levels_eV": [0.0, 3.2], "net_spin_μB": 0, "structure": "One Sn lies on a 4-fold site of Ga, with 4 N at 2.02 to 2.07 Å. One Be lies on a 4-fold site of Ga, with 4 N at 1.80 to 1.86 Å. Those two atoms are 3.15 Å apart.", "energy_eV": {"HSE06": 1447.097}, "of_which_Kumagai_Oba_correction_eV": 0, "nearest_atoms": ["Sn -0.79 -0.46 1.28", "Be 0.79 0.46 -1.28", "N 2.26 -0.42 -1.84", "N 0.76 2.16 -1.84", "N -0.74 -0.43 -1.81", "N 0.85 0.49 0.58", "N -2.50 0.48 0.68", "N -0.83 -2.41 0.68", "N -0.83 -0.48 3.35"]}], "search": {"charges_tried": [-2, -1, 0, 1, 2], "r2SCAN_relaxations_in_the_small_cell": 288, "r2SCAN_relaxations_in_the_main_cell": 16, "HSE06_relaxations": 4}, "host_crystal": {"lattice": "relaxed in r²SCAN", "primitive_cell_Å": ["3.1830 0.0000 0.0000", "-1.5915 2.7566 0.0000", "0.0000 0.0000 5.1833"], "atoms_Å": ["Ga 0.0000 1.8377 0.0001", "Ga 1.5915 0.9189 2.5917", "N 0.0000 1.8377 1.9530", "N 1.5915 0.9189 4.5447"], "static_permittivity_in_r2SCAN_xx_yy_zz": [9.6, 9.6, 10.6], "supercells": {"small": {"atoms": 72, "nearest_image_Å": 9.9}, "main": {"atoms": 156, "nearest_image_Å": 12.6, "matrix": [[3, -1, 1], [-2, -3, 2], [1, -2, -2]], "k_point": [0.23, 0.27, 0.25]}, "large": {"atoms": 312, "nearest_image_Å": 16.4}}}, "run_times": ["search of many r²SCAN relaxations, four at a time, in the small cell, 9 runs (72 atoms): 388 to 1,917 s each on 16 vCPUs (AMD EPYC).", "r²SCAN relaxation, in the main cell, 21 runs: 48 to 298 s each on 8 vCPUs (AMD EPYC, Intel Xeon).", "HSE06 band edges, in the primitive cell (4 atoms): 11 s on 32 vCPUs (AMD EPYC).", "r²SCAN band edges, in the primitive cell, 2 runs (4 atoms): 6 to 9 s each on 32 vCPUs (AMD EPYC).", "HSE06 relaxation, in the main cell, 5 runs: 6 to 20 s each on one H100.", "r²SCAN relaxation, in the large cell: 58 s on 32 vCPUs (AMD EPYC).", "r²SCAN relaxation, in the large cell: 6 s on one H100."]}